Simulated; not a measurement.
{"formula": "K2SnTeO6", "space_group": "R3", "property": "refractive index and optical absorption", "method": {"name": "r²SCAN by independent particles, moved to HSE06's gap, without excitons, local fields, phonons or spin–orbit coupling", "program": "dft", "known_error": "In our tests on 54 crystals with direct gaps over 1.2 eV, it missed the refractive index measured below the gap by 3% on average, while Abbe numbers were about a quarter too high, and absorption near the edge was often only half the measured."}, "notes": ["If p, d or f levels of Te form a band edge, spin–orbit coupling mixes them, which can brighten a weak or forbidden transition, though not one that parity forbids.", "The remaining notes are on the crystal's structure and ground state.", "The gap in r²SCAN is typically 20 to 30% too narrow, by our tests."], "caution": "The crystal's structure or ground state is in some doubt; see the notes after the results.", "structure": {"cell": {"a": 5.428, "c": 18.218}, "sites": [["K", "3a", 0, 0, 0], ["K", "3a", 0, 0, 0.2832], ["Sn", "3a", 0, 0, 0.4773], ["Te", "3a", 0, 0, 0.8046], ["O", "9b", 0.0699, 0.3572, 0.5355], ["O", "9b", 0.072, 0.7258, 0.4113]], "relaxed_in": "r²SCAN", "starting_structure": "a guess, made by putting other elements into another crystal's structure, and relaxing or resizing it with learned potentials"}, "values": {"refractive_index_at_long_wavelengths": 1.74, "electronic_permittivity": 3.02, "refractive_index_at_589_nm": 1.76, "refractive_index_at_589_nm_by_polarisation": {"across c": 1.77, "along c": 1.74}, "birefringence_at_long_wavelengths": 0.035, "birefringence_at_589_nm": 0.039, "abbe_number": 41, "onset_of_direct_absorption_at_1_per_μm_eV": 5.02, "onset_above_band_gap_eV": 0.63, "onset_of_direct_absorption_at_10_per_μm_eV": 5.36, "direct_absorption_at_589_nm_per_μm": 0, "efficiency_of_an_ideal_solar_cell_0.5_μm_thick_by_direct_absorption_percent": 0.0}, "ground_state": {"method": "r²SCAN", "program": "dft", "energy_above_hull_meV_per_atom": 6, "magnetic_order": "none"}, "notes_on_the_results": {"notes": ["Every transition is moved up by 1.06 eV, which makes the least direct gap 4.51 eV, as in HSE06. The band gap in HSE06 is 4.39 eV, and without phonons nothing is absorbed between the two.", "The transition across r²SCAN's least direct gap, at Γ, is weak: its Kane energy 2|p|²/m is 0.05 eV, as a mean over polarisations (0.08 across c and 0.00 along c). That is summed over the 2 transitions within about 0.03 eV of the lowest. The first transition at that point whose mean Kane energy is 1 eV or more lies 0.49 eV higher.", "Direct absorption that is under 1 per μm, but can still matter in a thick piece, begins at the least direct gap of 4.51 eV.", "The polarisations' onsets lie close together: their spread, from where one reaches 1 per μm to where all do, is 0.02 eV.", "Up to 12 eV, the mean ε₂, smoothed by 0.1 eV, has peaks of 1.8 at 6.1 eV, 1.6 at 8.8 eV, 5.3 at 10.2 eV and 4.9 at 10.7 eV.", "The onsets share the error of HSE06's gap. In our tests on crystals other than halides to which it gave 4 to 6 eV, HSE06 missed 14 measured band gaps by 0.4 eV on average, nearly always too narrow, and 28 edges of absorption by as much, either way.", "The remaining notes are on the crystal's structure and ground state.", "The crystal lies 6 meV per atom above another structure of this formula, one from our own calculations in space group P-31c."]}, "run_times": {"this_property": ["HSE06 single point with band energies (10 atoms, 36 k-points, bands at 4 k-points): 17 s on 16 vCPUs (AMD EPYC).", "r²SCAN single point with independent-particle optics (10 atoms, 100 k-points, 75 bands, k·p interpolation between the k-points): 41 s on 4 vCPUs (Intel Xeon).", "r²SCAN single point with independent-particle optics (10 atoms, 100 k-points, 1 k-point for the optics, 17 empty bands): 16 s on 4 vCPUs (Intel Xeon).", "Together these used 8.3 vCPU-minutes."]}}